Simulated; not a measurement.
{"formula": "SrAg8In4", "space_group": "I4/mmm", "property": "electric field gradients and quadrupole couplings", "method": {"name": "r²SCAN", "program": "dft", "known_error": "In our tests on 74 crystals, 83 quadrupole couplings of various elements lay typically 10% from the measured ones, and within 25% four times in five, though small ones can be far off."}, "notes": ["The gradients are for atoms at rest. Vzz is the tensor's principal value of largest size. A coupling is the size of eQVzz/h, for the isotope's tabulated quadrupole moment Q (Stone, IAEA, INDC(NDS)-0833, 2021). A site's number counts its element's sites in the structure's order.", "Spin–orbit coupling is left out, which can move the gradients at and beside In. In our tests it moved some heavy elements' by next to nothing, and Bi's in Bi₂Se₃ by over half."], "caution": "Some of these results are doubtful; see the notes after them.", "values": {"sites": {"Sr": {"Vzz_1e21_V_per_m2": null}, "Ag1": {"Vzz_1e21_V_per_m2": -2.63, "asymmetry": 0.64}, "Ag2": {"Vzz_1e21_V_per_m2": -3.54, "asymmetry": 0.05}, "In": {"Vzz_1e21_V_per_m2": -4.95, "asymmetry": 0.15, "Vzz_axis": "at 40° to its shortest bond (to Ag)", "isotope": "115In", "quadrupole_coupling_size_MHz": 92.3, "highest_NQR_line_MHz": 15.4}}}, "structure": {"cell": {"a": 9.707, "c": 5.76}, "sites": [["Sr", "2a", 0, 0, 0], ["Ag", "8i", 0.3532, 0, 0], ["Ag", "8j", 0.2833, 0.5, 0], ["In", "8f", 0.25, 0.25, 0.25]], "relaxed_in": "r²SCAN", "starting_structure": "a calculated one from the Alexandria database"}, "ground_state": {"method": "r²SCAN", "program": "dft", "energy_above_hull_meV_per_atom": 70, "magnetic_order": "none"}, "notes_on_the_results": {"notes": ["In 10²¹ V/m², Vzz comes out as +0.46 (asymmetry 0.00) at Sr. That isn't given as a value, since it changes much with the k-points.", "At In, a coarser mesh of k-points changes the gradient by 17%.", "Among the atoms of In, Vzz lies along 4 different directions.", "By Löwdin's projections, In's p orbital along the axis of Vzz holds 0.98 electrons, and the two across it 0.87 each on average. These counts move charge from anions to cations, so they compare only between sites with like neighbours, and to about 0.03 electron. In our tests an imbalance of under 0.2 electron followed the gradient poorly.", "At Ag1 and Ag2, a coarser mesh of k-points may change the gradient by up to a quarter, or by 0.04 × 10²¹ V/m² where it is small."]}, "run_times": {"this_property": ["r²SCAN single point with electric field gradients (13 atoms, 768 k-points): 20 s on 16 vCPUs (Intel Xeon).", "r²SCAN single point with electric field gradients (13 atoms, 320 k-points): 64 s on 4 vCPUs (Intel Xeon).", "r²SCAN single point (13 atoms, 320 k-points): 61 s on 4 vCPUs (Intel Xeon).", "Together these used 14 vCPU-minutes."]}}